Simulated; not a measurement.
{"formula": "AuBi3", "space_group": "P2_1/m", "property": "orbital make-up of the electronic states", "method": {"name": "r²SCAN+rVV10, with Löwdin's projections of the states", "program": "our DFT code", "known_error": "In our tests on 61 crystals, our DFT code and VASP agreed within 0.05 eV on a centre and 1 point on a share nine times in ten, but another choice of orbitals often changes a share by 10 to 60% of itself, and typically moves a centre by 0.1 eV, or by 0.3 for an early metal's d and 0.7 for a metal's p."}, "notes": ["Our DFT code projects the states on free atoms' orbitals, made orthogonal by Löwdin's method, and our own script averages over energy, so counts and shares are approximate.", "A shell's centre is the mean energy of the middle 80% of its filled states, over all its element's atoms, and its marks are the means around their 10% and 90% points. Its count includes its share of the bonds, so a formally empty shell has one too.", "Energies are from the Fermi level, and states are counted down to −12 eV, or −17 for Bi 6s and Bi 6p. A shell may have gaps between its marks, so its centre is a mean and needn't be a level. Weight in a distant band can pull a mark far out, and the centre too.", "Densities of states are of both spins, and are converged to about 5%, except beside narrow peaks and in dips. Those at the Fermi level are averaged over about 0.1 eV, so beside a steep edge they take in its tail.", "The rest of the states lies in shells that aren't named, such as most elements' outer s, or in no orbital, as between the atoms. Most metals' empty p shells aren't projected on, so their neighbours' counts and shares take in part of that weight.", "These states are calculated without spin–orbit coupling, which would split Au 5d and Bi 6p."], "caution": "The crystal's structure or ground state is in some doubt; see the notes after the results.", "structure": {"cell": {"a": 6.677, "b": 4.031, "c": 8.711, "beta": 103.38}, "sites": [["Au", "2e", 0.2343, 0.25, 0.1826], ["Bi", "2e", 0.4165, 0.25, 0.7039], ["Bi", "2e", 0.7968, 0.25, 0.06], ["Bi", "2e", 0.8337, 0.25, 0.5876]], "relaxed_in": "r²SCAN+rVV10", "starting_structure": "a calculated one from the Alexandria database"}, "values": {"filled_shells": {"Au 5d": {"electrons_per_atom": 9.6, "centre_eV": -5.05, "lower_mark_eV": -5.7, "upper_mark_eV": -3.8}, "Bi 6s": {"electrons_per_atom": 1.9, "centre_eV": -10.95, "lower_mark_eV": -12.6, "upper_mark_eV": -5.5}, "Bi 6p": {"electrons_per_atom": 3.1, "centre_eV": -2.96, "lower_mark_eV": -7.1, "upper_mark_eV": -0.6}}, "states_at_the_fermi_level_per_eV_per_atom": 0.42, "mean_states_per_eV_per_atom_in_ranges_from_the_fermi_level": {"−1.5 to 0 eV": 0.51, "−0.3 to 0 eV": 0.43, "0 to 0.3 eV": 0.42, "0 to 1.5 eV": 0.52}, "shares_at_the_fermi_level_percent": {"Bi 6p": 84, "Au 5d": 5, "Bi 6s": 4, "the rest": 7}, "states_at_the_fermi_level_per_eV_per_atom_of_its_element": {"Au 5d": 0.082, "Bi 6s": 0.022, "Bi 6p": 0.47}}, "ground_state": {"method": "r²SCAN+rVV10", "program": "our DFT code", "energy_above_hull_meV_per_atom": 71, "magnetic_order": "none"}, "notes_on_the_results": {"notes": ["Within 1.5 eV of the Fermi level the density of states, per eV and atom and averaged over about 0.1 eV, is highest (0.61) at +1.05 eV. Within 1.5 eV of the Fermi level it is lowest (0.40) at −0.30 eV.", "The remaining notes are on the crystal's structure and ground state.", "Learned potentials relaxed some other structures of this formula and put them higher, and DFT didn't calculate them, so one may still be lower."]}, "run_times": {"this_property": ["Our DFT code, r²SCAN+rVV10 single point with density of states (8 atoms, 270 k-points, 1,280-point k-mesh for the density of states): 37 s on 16 vCPUs (AMD EPYC)."]}}